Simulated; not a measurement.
{"formula": "ZnSn2Se4", "space_group": "C2", "property": "Mössbauer parameters", "of": {"nucleus": "119Sn"}, "method": {"name": "r²SCAN+rVV10", "program": "dft", "known_error": "In our tests its isomer shifts missed 27 measured ones by 0.12 mm/s on average, and its splittings were typically a quarter off, and too large for tin(II)."}, "notes": ["The parameters are for atoms at rest. Velocities are for the γ ray of 23.87 keV. The splitting has the sign of eQVzz, for the excited level's tabulated quadrupole moment Q of −132 mb (Stone, IAEA, INDC(NDS)-0833, 2021). A site's number counts its element's sites in the structure's order.", "The isomer shift is against CaSnO₃ or SnO₂, from the density at the nucleus by a straight line that is fitted to the measured shifts of 27 sites. How well it ranks similar crystals hasn't been tested.", "Spin–orbit coupling is left out, which can move the gradients at and beside Sn. In our tests it moved some heavy elements' by next to nothing, and Bi's in Bi₂Se₃ by over half."], "caution": "The crystal's structure or ground state is in some doubt; see the notes after the results.", "values": {"sites": {"Sn1": {"isomer_shift_mm_per_s": 3.41, "quadrupole_splitting_mm_per_s": 0.4, "Vzz_1e21_V_per_m2": -4.68, "asymmetry": 0.36, "Vzz_axis": "along b"}, "Sn2": {"isomer_shift_mm_per_s": 1.75, "quadrupole_splitting_mm_per_s": 0.41, "Vzz_1e21_V_per_m2": -4.73, "asymmetry": 0.59, "Vzz_axis": "at 30° to its shortest bond (to Se)"}}, "mean_isomer_shift_mm_per_s": 2.58}, "structure": {"cell": {"a": 8.092, "b": 9.977, "c": 6.256, "beta": 127.75}, "sites": [["Zn", "2a", 0, 0, 0], ["Sn", "2b", 0, 0.2877, 0.5], ["Sn", "2b", 0, 0.749, 0.5], ["Se", "4c", 0.2312, 0.8726, 0.9487], ["Se", "4c", 0.2304, 0.0944, 0.4684]], "relaxed_in": "r²SCAN+rVV10", "starting_structure": "a calculated one from the Alexandria database"}, "ground_state": {"method": "r²SCAN+rVV10", "program": "dft", "energy_above_hull_meV_per_atom": 112, "magnetic_order": "none"}, "notes_on_the_results": {"notes": ["By Löwdin's projections, Sn1's valence shell holds 1.81 s and 1.79 p electrons, of which the p orbital along the axis of Vzz holds 0.64 electrons, and the two across it 0.58 each on average; Sn2's valence shell holds 1.31 s and 2.06 p electrons, of which the p orbital along the axis of Vzz holds 0.70 electrons, and the two across it 0.68 each on average. These counts move charge from anions to cations, so they compare only between sites with like neighbours, and to about 0.03 electron. In our tests an imbalance of under 0.2 electron followed the gradient poorly. In a few test crystals an s electron was worth about +3.6 mm/s of shift, and a p electron −0.4.", "The remaining notes are on the crystal's structure and ground state.", "In r²SCAN+rVV10, a gap as narrow as this crystal's is often half the real one, or less."]}, "run_times": {"this_property": ["r²SCAN+rVV10 single point with electric field gradients (7 atoms, 192 k-points): 23 s on 4 vCPUs (AMD EPYC).", "r²SCAN+rVV10 single point (7 atoms, 192 k-points): 37 s on 4 vCPUs (AMD EPYC).", "Together these used 4.0 vCPU-minutes."]}}